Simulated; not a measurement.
{"formula": "MnB", "space_group": "Pnma", "property": "relaxed structure and ground state", "method": {"name": "r²SCAN", "program": "VASP 6.6.1", "in_general": "The crystal is relaxed with density functional theory in VASP, a plane-wave PAW code, using r²SCAN, a meta-GGA functional, with spin. DFT starts from a learned potential's guess (PET-MAD or PET-OMat) where that lies near the starting structure, and from the starting structure too where the guess goes far. A few collinear magnetic orders are tried wherever a moment survives, and the relaxation keeps the starting symmetry unless such an order lowers it. All this is at 0 K, for perfectly ordered crystals, without zero-point energy, spin–orbit coupling, a Hubbard U or long-range dispersion forces. VASP gives the energies, forces and stresses, and our own optimiser moves the atoms and the cell, with the stress corrected for the finite cutoff.", "caveats": ["In our tests r²SCAN made most magnetic metals' net moments too large, a few by over half. A weak moment can be several times too large, and even a large one may not be real."]}, "notes": ["In our tests r²SCAN made most magnetic metals' net moments too large, a few by over half. A weak moment can be several times too large, and even a large one may not be real."], "values": {"volume_Å3_per_atom": 8.34, "density_g_per_cm3": 6.55, "formation_energy_eV_per_atom": -0.465, "cohesive_energy_eV_per_atom": 5.16, "band_gap_eV": 0.0, "magnetic_order": "ferromagnetic", "net_spin_moment_μB_per_formula_unit": 2.09, "largest_atomic_spin_moment_μB": 2.15}, "structure": {"cell": {"a": 5.487, "b": 2.958, "c": 4.109}, "sites": [["Mn", "4c", 0.1747, 0.25, 0.1224], ["B", "4c", 0.034, 0.25, 0.6161]], "relaxed_in": "r²SCAN", "starting_structure": "a measured one from the Crystallography Open Database", "before_relaxation": {"space_group": "Pnma", "cell": {"a": 5.563, "b": 2.977, "c": 4.147}, "sites": [["Mn", "4c", 0.1759, 0.25, 0.1208], ["B", "4c", 0.0341, 0.25, 0.6128]]}}, "measured": ["Measured at 300 K: a = 5.563 Å, b = 2.977 Å and c = 4.147 Å (Bocarsly et al., Chemistry of Materials, 2019; COD 4003013). The relaxed volume is 2.9% smaller. In the measured cell, the relaxed fractional coordinates put every atom within 0.02 Å of its measured place."], "notes_on_the_results": {"notes": ["Relaxed MnB: space group Pnma, 8 atoms in the primitive cell, 8.34 Å³ per atom, 6.55 g/cm³", "Neighbours: Mn has 7 B at 2.16 to 2.22 Å and 10 Mn at 2.62 to 2.96 Å. B has 2 B at 1.80 Å (111° apart) and 7 Mn at 2.16 to 2.22 Å.", "Formation energy: −0.465 eV per atom, from antiferromagnetic δ-Mn (space group Im-3m, lower in r²SCAN than its usual form) and α-rhombohedral B (space group R-3m).", "Cohesive energy: 5.16 eV per atom, from free atoms. The elements' own are Mn 3.23, B 6.16.", "Magnetism: ferromagnetic, with a net moment of 2.09 μB per formula unit (μ₀M = 1.458 T). The moments within atomic spheres, whose radii are about 0.4 of each atom's shortest bond and so grow with it, are Mn 2.15, B −0.11 μB.", "This is the lowest state found from 18 collinear starts. On the structure relaxed from parallel spins, rougher runs with fewer k-points give the states these energies in meV per Mn, by the share of Mn–Mn pairs that are opposed: parallel, 0; none at 2.62 Å, half at 2.66 Å and half at 2.94 Å, +131; half at 2.62 Å, half at 2.66 Å and none at 2.94 Å, +145; half at 2.62 Å, half at 2.66 Å and half at 2.94 Å, +209; all at 2.62 Å, none at 2.66 Å and all at 2.94 Å, +213. With each relaxed and with the full k-points, the best other state lies 112 meV per Mn higher. The list leaves out further states, from +240 up.", "Band gap (r²SCAN): none, so it is a metal. Its electrons could fill whole bands, but these overlap the next by at least 1.00 eV. The density of states at the Fermi level, averaged over about 0.1 eV, is 0.19 per eV per atom. Its spin polarisation is 26%, in favour of the minority spin."]}, "run_times": {"this_calculation": ["VASP, r²SCAN single point, 15 runs (8 atoms, light settings): from 1.7 min (360 k-points) to 4.7 min (320 k-points, spin-polarised) on 4 vCPUs, summing to 50 min.", "VASP, r²SCAN single point, 12 runs (spin-polarised): from 3.9 min (8 atoms, 660 k-points) to 15 min (16 atoms, 320 k-points) on 16 vCPUs, summing to 97 min.", "The learned potential PET-OMat, finite-difference Hessian to precondition DFT's relaxation, 3 runs: from 11 s (8 atoms) to 12 s (16 atoms) on 4 vCPUs (AMD EPYC), summing to 34 s.", "VASP, r²SCAN relaxation, 3 runs (spin-polarised): from 3.5 min (8 atoms, 280 k-points, 3 steps) to 25 min (16 atoms, 150 k-points, 3 steps) on 16 vCPUs (Intel Xeon), summing to 46 min.", "VASP, r²SCAN single point with band energies (8 atoms, 660 k-points, bands at 290 k-points, spin-polarised): 5.8 min on 16 vCPUs (AMD EPYC).", "Together these used 43 vCPU-hours."]}}